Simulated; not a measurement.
{"formula": "Ir3Zn", "space_group": "C2/m", "property": "Bader charges", "method": {"name": "r²SCAN, with Bader's analysis of the density", "program": "our DFT code", "known_error": "In our tests on over 100 crystals, our DFT code's and VASP's mean charges of an element differed by 0.01 e in the median, and by about 0.3 e at most, in perchlorates, where our DFT code's match a calculation with all the electrons."}, "notes": ["A Bader charge is not an oxidation state: in a salt it's usually smaller, and in an alloy it also counts how the atoms share the space.", "Our own script averages the atoms' charges, and gives any maximum of the density on a bond between two like atoms of a non-metal or metalloid to those atoms.", "Electrons between the atoms, as in an electride, count as an atom's unless the density has a maximum there.", "The values leave out spin–orbit coupling."], "values": {"mean_charges_e": {"Ir": -0.21, "Zn": 0.64}, "mean_basin_volumes_Å3": {"Ir": 15.4, "Zn": 9.9}}, "structure": {"cell": {"a": 8.931, "b": 2.736, "c": 4.662, "beta": 99.48}, "sites": [["Ir", "2a", 0, 0, 0], ["Ir", "4i", 0.2545, 0, 0.7534], ["Zn", "2d", 0, 0.5, 0.5]], "relaxed_in": "r²SCAN", "starting_structure": "a calculated one from the Alexandria database"}, "ground_state": {"method": "r²SCAN", "program": "our DFT code", "energy_above_hull_meV_per_atom": 34, "magnetic_order": "none"}, "notes_on_the_results": {"notes": ["The remaining notes are on the crystal's structure and ground state.", "The crystal lies 34 meV per atom above another structure of this formula, one from OQMD in space group Imm2."]}, "run_times": {"this_property": ["Our DFT code, r²SCAN single point with Bader charges (4 atoms, 3,960 k-points): 17 s on 16 vCPUs (Intel Xeon)."]}}